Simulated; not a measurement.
{"formula": "Nb3V3Ir2", "space_group": "Pmm2", "property": "plasma frequency and Fermi velocity", "method": {"name": "r²SCAN", "program": "The DFT code and BoltzTraP2 26.3.1", "known_error": "In our tests on 28 metals, its plasma frequencies missed the measured ones by 13% in the median and were mostly too high, most of all in the magnets Fe and FeSn, at 1.7 and 2.6 times the measured."}, "notes": ["BoltzTraP2 interpolated the bands from 686 irreducible k-points. The sums over the Fermi surface are at 300 K, without spin–orbit coupling. The plasma frequency is Drude's, unscreened. All electrons are taken to have one mean free path λ, which isn't calculated. Correlations that make electrons heavier are left out."], "structure": {"cell": {"a": 4.948, "b": 5.013, "c": 4.953}, "sites": [["Nb", "1a", 0, 0, 0], ["Nb", "2h", 0.5, 0.2514, 0.2605], ["V", "1a", 0, 0, 0.5054], ["V", "2f", 0.2481, 0.5, 0.7543], ["Ir", "1b", 0, 0.5, 0.2609], ["Ir", "1c", 0.5, 0, 0.7539]], "relaxed_in": "r²SCAN", "starting_structure": "a calculated one from the Open Quantum Materials Database"}, "values": {"plasma_frequency_eV": 3.88, "rms_fermi_velocity_1e5_m_per_s": 4.0, "resistivity_times_mean_free_path_1e-16_ohm_m2": 13.8, "lowest_plasma_frequency_eV": 3.75, "highest_plasma_frequency_eV": 4.03, "resistivity_times_mean_free_path_along_best_axis_1e-16_ohm_m2": 13.1, "resistivity_times_mean_free_path_along_worst_axis_1e-16_ohm_m2": 14.4}, "ground_state": {"method": "r²SCAN", "program": "dft", "energy_above_hull_meV_per_atom": 76, "magnetic_order": "none"}, "notes_on_the_results": {"notes": ["The plasma frequency is 4.03 eV along b, 3.85 along c and 3.75 along a, with a root mean square of 3.88. On their own k-mesh, these sums have 0.55 states per eV and atom at the Fermi level.", "The resistivity times λ is 13.1 × 10⁻¹⁶ Ω m² along b, 14.0 along c and 14.4 along a, with a harmonic mean of 13.8.", "The remaining notes are on the crystal's structure and ground state.", "Another structure of this formula, one from the Materials Project in space group R32, lies 27 meV per atom below the crystal."]}, "run_times": {"this_property": ["r²SCAN single point with band energies (8 atoms, 360 k-points, bands at 112 k-points): 29 s on 4 vCPUs (Intel Xeon).", "r²SCAN single point with band energies, 4 runs (8 atoms, 360 k-points): from 14 s (bands at 288 k-points) to 21 s (bands at 320 k-points) on 16 vCPUs, summing to 71 s.", "BoltzTraP2, band interpolation and Boltzmann transport, 3 runs (8 atoms): from 4 s (7 bands, 112 irreducible k-points) to 7 s (8 bands, 686 irreducible k-points) on 4 vCPUs (AMD EPYC), summing to 16 s.", "Together these used 22 vCPU-minutes."]}}